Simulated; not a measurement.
{"film": "amorphous In–Sn oxide (In:Sn = 9:1)", "defect": "one H in an oxygen vacancy", "series": "Single H atoms in oxygen vacancies in amorphous In–Sn oxide (In:Sn = 9:1), from site to site", "method": "Plane-wave PAW DFT in our DFT code, at the one k-point (¼, ¼, ¼) and at the film's own fixed lattice. r²SCAN found the structures, with the middle of a smooth cutoff at 330 eV in the searches and then at 540 eV. HSE06, DD-PBE0 and HISS are single points at those structures, at 510 eV. DD-PBE0 has 1/ε∞ = 0.242 of exact exchange, by the film's calculated ε∞, and HISS is a double range-separated hybrid. An even number of electrons was relaxed without spin, and then tested for a lower magnetic state in r²SCAN, but in the hybrids only at saddles with a narrow gap. \"HSE06, relaxed\" is no single point, but has each structure converged again in HSE06. At each charge DFT relaxed starting structures about the site, and for a full shell that stayed there a learned potential proposed more. The lowest form at the site was taken, which needn't be the lowest in the cell. Where hops were searched, it then settled, step by step, into any lower minimum that it reaches with its electrons kept, either over less than 0.2 eV or, if that minimum is no hop away, by a way no higher than its lowest hop. Values are for the settled form unless they say otherwise. Only forms with the H on metal were searched, and a hydroxyl beside trapped electrons may lie lower, as one did by 1.1 eV in r²SCAN in a cell of amorphous SnO₂. Further electrons count as the defect's if a metal within 4.2 Å of the H has a good share of them, so their trap may be a new bond beside it. Some starts at −1 moved metals, an O or the H by 1 to 3 Å to make room for one, and how fast such a form arises is unknown. The learned potential followed up only the first round of those starts, and only where that gave a new or lower form. A formation energy has the Fermi level at the conduction edge, counts O from ½O₂ and H from ½H₂ at rest, and has Kumagai and Oba's correction for a charge's images. A level (q/q′) is the Fermi level at which those charges tie. Levels are counted from the same method's conduction edge in the perfect cell, with its atoms at rest, so a negative one is in the gap and a positive one in the band. That edge is at Γ, from a 2×2×2 mesh. Electrons that spread over more than a quarter of the atoms are the band's, and give no value. Atoms' shares and charges, lengths and harmonic wavenumbers are r²SCAN's. A free energy adds the ideal gas and three modes for each atom that comes or goes, and no other change in the film's vibrations or edges. To see whether the glass itself had relaxed, each full shell's form was undone, with any missing O put back in the best of up to 25 holes. A form one hop away wasn't, and may include such a gain. It's the end of one of the lowest few hops, and others may end lower. A metal counts as bonded to O and to H within 2.65 and 2.45 Å for In and 2.6 and 2.35 Å for Sn. A bond to O is broken or made if it passes that by 0.15 Å on both sides. Coordinates are in Å from the O, the vacant site, the H or the middle of two H.", "film's_making": "The film is modelled by 6 cubic and periodic cells of 153 atoms, with no surface and no hydrogen of their own. They're fully oxidised (In at +3, Sn at +4), so no cation dopes them, and they have no carriers. A learned potential cooled each from a melt, at 30 K/ps from 1,900 to 700 K, at no pressure. Its cations began mixed at random, and cells so small can't show whether they would separate. 6 more of this film's cells were dropped for beginning to crystallise. r²SCAN relaxed the cells to zero pressure, though a cube keeps a shear stress, mostly of 1 to 2 GPa, and aged them: it put a vacancy (neutral, and +2) or a proton at each O, or a hydride beside each metal atom, relaxed, undid that and relaxed again, and kept forms that were over 0.04 eV lower with no O–O or metal–metal bond. A wider search can still find lower ones. A sputtered or ALD film isn't made so, and its structure may differ.", "known_errors": "A random sample of defects was repeated, across some tens of amorphous oxides of In or Sn with various other cations. At the same structures, 34 r²SCAN levels differed in VASP by 0.03 eV, and 70 formation energies by 0.05 (root mean squares; 2 and 4% of the gap). From each method's conduction edge, 136 levels lay on average 0.53 eV higher in r²SCAN than in the RPA with G₀W₀'s edge, and 0.38 higher in HSE06 (20 and 14% of G₀W₀'s gap). DD-PBE0's and HISS's differed from the RPA's by 2 and 4% of it (root mean squares), though their gaps are 19 and 23% wider. None of those was a one-electron level, or that of a hydroxyl's own search. The following tests are of the same methods in amorphous In–Ga–Zn oxides, and not in this film. At 34 sites r²SCAN's search was repeated with twice the effort and another seed. Of their 60 forms, 49 kept their energy within 0.05 eV. Seven came out lower, by up to 0.4 eV (about 30% of r²SCAN's gap), and four higher, by up to 0.75. Forms in five compositions were relaxed again in cells eight times as large, in r²SCAN at the lower cutoff and with no new search. Some bare vacancies then gave their electrons to the band, and fell by 0.4 to 1.5 eV (30% of r²SCAN's gap or more), so the small cell can hold forms that a film wouldn't. They were all three neutral ones whose filled level lay within 0.3 eV of the conduction edge, three of 13 from there to 0.7, and seven of nine at +1 within 0.6, but none of 13 deeper forms. With electrons kept at the defect, 39 levels moved by 0.05 eV (root mean square; 4% of that gap), and 81 formation energies by 0.06, but 20 others, in which more than five atoms move over 0.5 Å, by 0.18 (15%). Those tests were made before starts that rearrange the film were added at −1. With about twice the starts, that form's energy then stayed within 0.05 eV at 11 of 16 sites, fell at two, by up to 0.7 eV (about half of r²SCAN's gap), and rose at three, by up to 0.5. In cells eight times as large, 20 forms with two electrons trapped beside one H were relaxed again too. Five of the nine whose filled level lay over r²SCAN's conduction edge or within 0.3 eV of it gave them to the band, but none of 11 deeper ones. With their electrons kept, their levels moved by 0.05 eV (root mean square; 3% of r²SCAN's gap).", "lab_check": "Nothing that this method gives for defects in this film has been checked against measurements. Against six measured amorphous oxides with Sn or Mg, HSE06's gaps were on average 31% too narrow, and HISS's and DD-PBE0's 12 and 15% off (root mean squares). What follows is of the same method in oxides of In, Ga and Zn alone. We found no measured thermodynamic level or formation energy of this defect in an amorphous film, so those and their trends with composition are unchecked. In crystalline ZnO, r²SCAN makes H on an O site a shallow donor, as is observed. Five of hydrogen's harmonic wavenumbers in crystalline ZnO and In₂O₃ were 5.3% from measured ones in r²SCAN (root mean square, with the stretches' anharmonicity taken out), which just misses our bar of 5%. This defect's two were 8% low and 5% high. HSE06's gap of amorphous InGaZnO₄ is 21% under measured ones, and DD-PBE0's and HISS's are 8 to 9% over.", "cell": {"atoms": "In54 Sn6 O93", "side_Å": 12.55, "film's_density_g/cm³": 6.94}, "site": "cell 5, site 148 (In4), an O that was chosen at random, apart from its cell's others", "that_O_in_the_perfect_film": {"its_metals_(and_how_many_O_each_has)": "In at 2.13 Å (6 O), In at 2.17 Å (6 O), In at 2.21 Å (6 O), In at 2.31 Å (6 O)", "Bader_charge_e": -1.28, "electron's_potential_energy_over_the_mean_at_O_eV": -0.13, "atoms_within_3.5_Å_xyz": "O 0.00 0.00 0.00; In 0.29 -1.95 -0.80; In -0.95 0.58 1.86; In 1.71 1.38 0.22; In -1.24 1.40 -1.35; O 0.71 2.33 -1.39; O -1.27 2.42 0.62; O 1.09 1.11 2.40; O -2.68 -0.35 1.20; O -1.72 -1.72 -1.73; O 1.07 -1.16 -2.63; O 2.99 0.01 -0.86; O -0.84 -3.22 0.57; In -2.68 -2.25 0.13"}, "cell's_gap_eV": {"r²SCAN": 1.13, "HSE06": 2.03, "DD-PBE0": 2.64, "HISS": 2.96, "HSE06, relaxed": 2.07}, "calculated_static_permittivity_in_the_correction": 17.5, "charges": [{"charge": "+1", "starting_structures": "24", "hydrogen_is": "H on metal", "hydrogen": [{"nearest_O_Å": 2.681, "its_metals": "In at 1.92 Å (5 O), In at 2.21 Å (5 O)", "Bader_charge_e": -0.49}], "from_the_chosen_site_Å": 0.43, "film's_change": {"furthest_move": "In by 0.25 Å"}, "atoms_within_3.5_Å_xyz": "H 0.00 0.00 0.00; In 0.17 -1.63 -0.99; In -1.10 0.95 1.66; In 1.68 1.84 -0.01; O 0.95 1.45 2.05; O -2.76 -0.01 0.92; In -1.51 1.93 -1.69; O -1.82 -1.37 -1.93; O 0.53 2.48 -1.62; O 0.92 -0.80 -2.80; O -1.41 2.69 0.34; O 2.86 0.37 -1.05; O -0.97 -2.90 0.36; O 1.87 -2.63 0.33; In -2.81 -1.93 -0.10; O 0.91 -1.72 2.88; O -1.45 -0.57 3.12", "H's_wavenumbers_cm⁻¹": [1206, 690, 616], "formation_energy_eV": {"r²SCAN": 2.93, "HSE06": 2.83, "DD-PBE0": 3.11, "HISS": 3.47, "HSE06, relaxed": 2.86}, "of_which_the_images'_correction_in_r²SCAN_eV": 0.08, "a_lower_form_one_hop_away": {"hop": "the O about the H rearrange", "barrier_in_r²SCAN_eV": 0.38, "formation_energy_eV": {"r²SCAN": 2.75, "HSE06": 2.53, "DD-PBE0": 2.81, "HISS": 3.07, "HSE06, relaxed": 2.55}}, "to_add_for_a_free_energy_eV": {"note": "Those two gases can't be in equilibrium together. In H₂, water sets a far lower potential for O, which wasn't calculated."}}, {"charge": "0", "starting_structures": "3, of which 3 gave electrons to the conduction band", "no_form": "r²SCAN found none here, and the hybrids weren't tried."}, {"charge": "−1", "starting_structures": "108, of which 81 gave electrons to the conduction band and 1 trapped their charge elsewhere in the film", "hydrogen_is": "H on metal", "hydrogen": [{"nearest_O_Å": 2.799, "its_metals": "In at 1.88 Å (5 O), In at 2.10 Å (4 O)", "Bader_charge_e": -0.47}], "trapped_electrons": {"of_the_highest_filled_level": "In with 4 O has 17% (and gains 0.67 e), In with 5 O has 13% (and gains 0.36 e)", "closest_of_those_metals": "In–In at 2.83 Å, against 3.03 in the perfect film"}, "from_the_chosen_site_Å": 0.7, "film's_change": {"furthest_move": "O by 2.44 Å", "move_over_0.5_Å": "4 O and 3 In", "bonds_broken": "10 In–O", "bonds_made": "9 In–O"}, "atoms_within_3.5_Å_xyz": "H 0.00 0.00 0.00; In -0.08 -1.59 -1.00; In 1.22 1.69 -0.23; In -1.34 1.20 1.69; O 2.46 0.29 -1.29; O 0.03 2.17 -1.87; O 1.59 -2.52 0.34; O -2.01 -1.31 -1.88; O -2.96 0.19 0.83; O 0.53 -0.82 -2.93; O -1.26 -2.80 0.43; In -2.02 1.92 -1.77; O 0.58 -1.58 2.87; O -1.83 2.89 0.17", "H's_wavenumbers_cm⁻¹": [1191, 790, 603], "trapped_electrons'_Kohn–Sham_level_eV": {"r²SCAN": 0.11, "HSE06": -0.32, "DD-PBE0": -0.9, "HISS": -0.79, "HSE06, relaxed": -0.49}, "formation_energy_eV": {"r²SCAN": 6.27, "HSE06": 5.92, "DD-PBE0": 5.66, "HISS": 5.94, "HSE06, relaxed": 5.85}, "of_which_the_images'_correction_in_r²SCAN_eV": 0.06, "to_add_for_a_free_energy_eV": {"note": "Those two gases can't be in equilibrium together. In H₂, water sets a far lower potential for O, which wasn't calculated."}}], "level_(+1/−1)_from_the_conduction_edge_eV": {"r²SCAN": 1.67, "HSE06": 1.55, "DD-PBE0": 1.28, "HISS": 1.24, "HSE06, relaxed": 1.5}, "that_level_with_the_lower_forms_one_hop_away_eV": {"r²SCAN": 1.76, "HSE06": 1.7, "DD-PBE0": 1.43, "HISS": 1.43, "HSE06, relaxed": 1.65}, "stable_charge_at_the_conduction_edge,_before_any_hop": {"r²SCAN": "+1", "HSE06": "+1", "DD-PBE0": "+1", "HISS": "+1", "HSE06, relaxed": "+1"}, "those_methods_agree_on_it": true, "formation_energy_of_this_site's_vacancy_with_no_H,_before_any_settling_elsewhere,_by_charge_eV": {"+2": {"r²SCAN": 3.13, "HSE06": 3.08, "DD-PBE0": 3.64, "HISS": 4.16, "HSE06, relaxed": 3.13}, "0": {"r²SCAN": 4.04, "HSE06": 3.74, "DD-PBE0": 3.74, "HISS": 4.18, "HSE06, relaxed": 3.73}}, "energy_of_filling_it_from_H₂,_for_each_H,_with_electrons_at_the_conduction_edge_eV": {"from charge 0 to +1": {"r²SCAN": -1.11, "HSE06": -0.91, "DD-PBE0": -0.64, "HISS": -0.72, "HSE06, relaxed": -0.86}, "from charge +2 to +1": {"r²SCAN": -0.2, "HSE06": -0.25, "DD-PBE0": -0.53, "HISS": -0.69, "HSE06, relaxed": -0.27}}, "notes": ["At charge −1, in r²SCAN, the highest filled level lies over the conduction edge or within 0.3 eV of it, so in a larger cell the band may take its electrons.", "At charge −1, the film doesn't go back once the defect is undone, but in r²SCAN stays 1.16 eV over where it began."], "note_on_the_runs": "A run of rough relaxations has up to four, with the time of all and the steps of the longest.", "run_times": ["rough r²SCAN relaxations of a search, in our DFT code, 62 runs (153 atoms): 68 to 1,934 s each on 4 vCPUs (AMD EPYC, AMD EPYC 9755, Intel Xeon).", "relaxations with a learned potential, and not DFT, 2 runs (153 atoms): 5 to 6 s each on one shared H100.", "r²SCAN relaxation and single point, in our DFT code, 5 runs (153 atoms): 137 to 364 s each on 8 vCPUs (AMD EPYC, AMD EPYC 9755, Intel Xeon).", "single points in HSE06, DD-PBE0, HISS, with the search for lower states, in our DFT code, 4 runs (153 atoms): 41 to 51 s each on one H100.", "HSE06 relaxation and single point, in our DFT code, 4 runs (153 atoms): 21 to 33 s each on one H100.", "r²SCAN force constants by finite differences, in our DFT code, 3 runs (153 atoms): 297 to 473 s each on 8 vCPUs (AMD EPYC 9755, Intel Xeon).", "the molecule O₂ in each method, in our DFT code (2 atoms): 290 s on 8 vCPUs (AMD EPYC).", "the molecule H₂ in each method, in our DFT code (2 atoms): 97 s on 8 vCPUs (AMD EPYC).", "single points in r²SCAN, HSE06, DD-PBE0, HISS, with the search for lower states, in our DFT code (153 atoms): 2,232 s on 32 vCPUs (AMD EPYC).", "single points in HSE06, with the search for lower states, in our DFT code (153 atoms): 894 s on 32 vCPUs (AMD EPYC)."]}